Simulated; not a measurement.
{"formula": "Zr3Fe2Si4", "space_group": "C2/m", "property": "relaxed structure and formation energy", "method": {"name": "r²SCAN", "program": "dft", "known_error": "On magnetic metals in our tests, it missed measured formation enthalpies by 0.08 eV per atom and volumes by 2% on average. Its competing phases and elements may have used any of our builds. Put on one zero, their energies agreed within 0.13 meV per atom in nine of ten, but about one magnetic run in fifty ended in another state."}, "notes": ["A learned potential took the relaxation's first steps, and DFT finished it. No distortion of lower symmetry was looked for, except any that an order of spins or orbitals brings, so the crystal may be unstable against one.", "The hull is built from a list of measured and predicted phases of these elements, in the same method. Most of those were relaxed by a learned potential and then loosely by DFT, which in a few left the potential's cell as it was.", "In our tests the cohesive energies of 22 transition metals missed by 0.4 eV per atom on average, and a compound carries its elements' errors in proportion.", "The states at the Fermi level are averaged over about 0.1 eV.", "A label such as Zr1 counts that element's sites, in the structure's order.", "The formation energy is relative to ω-Zr (lower in r²SCAN than its usual form), ferromagnetic bcc Fe and diamond Si.", "Our list of phases has no other structure of this formula, so none was compared.", "r²SCAN puts the magnetic metals Cr, Fe and Co too low in energy beside many of their compounds, so one that has been made can seem unstable, most of all where that element is among its competing phases. In our tests, the formation energies of CoSb, Co₂P, Zr₂Co, HfCo₂, FeGe, FeSi and Cr₃Si lay about 0.1 to 0.2 eV per atom above measured ones, but those of Pt's alloys with Cr or Fe (CrPt₃, FePt, FePt₃ and Fe₃Pt) lay about as far below.", "r²SCAN can give a metal moments that are too large, or that the real one lacks, and can choose the wrong order."], "caution": "Some of these results are doubtful; see the notes after them.", "structure": {"cell": {"a": 9.853, "b": 3.949, "c": 7.617, "beta": 108.64}, "sites": [["Zr", "2a", 0, 0, 0], ["Zr", "4i", 0.3712, 0, 0.3068], ["Fe", "4i", 0.3167, 0, 0.6438], ["Si", "4i", 0.0913, 0, 0.4076], ["Si", "4i", 0.2838, 0, 0.9265]], "relaxed_in": "r²SCAN", "before_relaxation": {"source": "a calculated one from the Alexandria database", "space_group": "C2/m", "cell": {"a": 9.936, "b": 3.931, "c": 7.575, "beta": 108.81}, "sites": [["Zr", "2a", 0, 0, 0], ["Zr", "4i", 0.3748, 0, 0.3066], ["Fe", "4i", 0.3124, 0, 0.6365], ["Si", "4i", 0.0922, 0, 0.4037], ["Si", "4i", 0.285, 0, 0.9234]]}}, "values": {"formation_energy_eV_per_atom": -0.704, "energy_above_hull_meV_per_atom": 44, "cohesive_energy_eV_per_atom": 5.71, "band_gap_eV": 0.0, "states_at_fermi_level_per_eV_per_atom": 0.43, "unenhanced_sommerfeld_coefficient_mJ_per_K2_per_mol_of_atoms": 1.02, "density_g_per_cm3": 5.89, "volume_Å3_per_atom": 15.6, "magnetic_order": "antiferromagnetic", "kind_of_order_is_decided_in_this_method": true, "net_moment_μB_per_formula_unit": 0.0, "dimensions_of_bonding": 3, "is_polar": false, "nearest_neighbours_Å": {"Fe–Si": 2.26, "Zr–Si": 2.75}, "neighbours": {"Zr1": "8 Si (4 at 2.83, 2 at 2.94 and 2 at 3.02 Å), 4 Fe at 3.38 Å and 6 Zr (4 at 3.59 and 2 at 3.66 Å)", "Zr2": "8 Si at 2.75 to 3.09 Å, 4 Fe (1 at 2.79, 2 at 2.81 and 1 at 2.98 Å) and 4 Zr (1 at 3.21, 2 at 3.59 and 1 at 3.66 Å)", "Fe": "4 Si (2 at 2.26, 1 at 2.28 and 1 at 2.37 Å), 4 Zr (1 at 2.79, 2 at 2.81 and 1 at 2.98 Å) and 2 Fe at 2.93 Å", "Si1": "3 Fe (2 at 2.26 and 1 at 2.37 Å), 1 Si at 2.61 Å and 6 Zr at 2.85 to 3.09 Å", "Si2": "1 Fe at 2.28 Å, 2 Si at 2.46 Å and 6 Zr at 2.75 to 3.02 Å"}, "lowest_mixture_of_other_formulas": [{"formula": "ZrFe2Si2", "space_group": "I4/mmm", "share_of_atoms": 0.556, "formation_energy_eV_per_atom": -0.563, "structure_is_from": "the Materials Project"}, {"formula": "ZrSi", "space_group": "Cmcm", "share_of_atoms": 0.444, "formation_energy_eV_per_atom": -0.98, "structure_is_from": "the Materials Project"}], "energy_above_that_mixture_meV_per_atom": 44}, "notes_on_the_results": {"notes": ["The relaxed crystal is itself among the listed phases, one from Alexandria.", "In its magnetic order, a distortion strains the crystal by up to 0.2% and shifts atoms by up to 0.02 Å, which is averaged out in the structure that is given."]}, "run_times": {"relaxation_and_ground_state": ["The learned potential PET-OMat, first guess at the structure, which DFT may not use (9 atoms): 9 s on 4 vCPUs (Intel Xeon).", "r²SCAN single point, 2 runs (9 atoms): 13 s (375 k-points, light settings) and 14 s (72 k-points, spin-polarised) on 4 vCPUs (AMD EPYC).", "r²SCAN single point, 27 runs (spin-polarised): from 9 s (9 atoms, 375 k-points, light settings) to 61 s (18 atoms, 400 k-points) on 16 vCPUs (AMD EPYC), summing to 11 min.", "r²SCAN relaxation, 7 runs: from 16 s (9 atoms, 288 k-points, 8 steps) to 55 s (18 atoms, 160 k-points, spin-polarised, 6 steps) on 16 vCPUs (AMD EPYC), summing to 3.5 min.", "r²SCAN single point with band energies (18 atoms, 400 k-points, bands at 474 k-points, spin-polarised): 2.5 min on 16 vCPUs (AMD EPYC).", "Together these used 4.5 vCPU-hours."]}}